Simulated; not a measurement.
{"formula": "ZnTaO3F", "space_group": "P-1", "property": "point defect", "of": {"defect": "O vacancy", "site": ["O", "2i", 0.2431, 0.3097, 0.4955]}, "method": {"name": "DD-RSH-CAM supercell at one k-point, with the atoms held where r²SCAN left them after a search in PBEsol, and corrected for its size, with a higher spin's energy counted from its closed shell's by a second code", "program": "VASP 6.6.1, with our DFT code for the band gap and the permittivities, our DFT code for the energy of a higher spin against its closed shell, and pydefect 0.10.1 for the correction", "known_error": "Seven anion vacancies' levels were 0.2 eV from measured ones on average. None of those checks against measurement had a state whose energy was counted from its closed shell's by a second code, as one is here."}, "notes": ["The remaining notes are on the crystal's structure and ground state.", "In a wide-gap oxide of Ti, V, Nb, Ta, Mo or W, the gap in r²SCAN is typically 0 to 15% below the measured edge of absorption, by our tests."], "caution": "Some of these results are doubtful; see the notes after them.", "structure": {"cell": {"a": 3.788, "b": 6.655, "c": 6.503, "alpha": 69.05, "beta": 88.51, "gamma": 87.3}, "sites": [["Zn", "2i", 0.1253, 0.3488, 0.2076], ["Ta", "2i", 0.2494, 0.1603, 0.7856], ["O", "2i", 0.212, 0.384, 0.9021], ["O", "2i", 0.2431, 0.3097, 0.4955], ["O", "2i", 0.2504, 0.9191, 0.1417], ["F", "2i", 0.2679, 0.8665, 0.739]], "relaxed_in": "r²SCAN", "starting_structure": "a calculated one from the Open Quantum Materials Database"}, "values": {"host_band_gap_eV": 7.91, "stable_charges": [2, 1, 0, -1, -2], "further_charges_may_be_stable": true, "transition_levels": [{"charges": "+2/+1", "above_valence_band_eV": 5.51, "below_conduction_band_eV": 2.41}, {"charges": "+1/0", "above_valence_band_eV": 5.62, "below_conduction_band_eV": 2.3}, {"charges": "0/-1", "above_valence_band_eV": 5.94, "below_conduction_band_eV": 1.97}, {"charges": "-1/-2", "above_valence_band_eV": 7.24, "below_conduction_band_eV": 0.68}]}, "ground_state": {"method": "r²SCAN", "program": "our DFT code", "energy_above_hull_meV_per_atom": 33, "magnetic_order": "none"}, "notes_on_the_results": {"notes": ["Charges from +2 to −2 were calculated, in a supercell of 72 atoms whose images lie 9.9 Å apart. There, at one mean-value k-point, away from Γ, VASP relaxed 16 defect structures with PBEsol, and then, with r²SCAN, the best at each charge that the defect held. A relaxation stops, often at its first step in the second functional, once it is predicted to gain under 4 meV more in the first or 8 meV in the second, and that gain is counted. One that runs out of steps may have up to 50 meV left. The size correction (after Kumagai and Oba) uses a static permittivity of 8.0 to 17.6 by axis. Of three sites it is on the one that is lowest at a charge of +2, by 0.47 and 0.68 eV in PBEsol. Its other charges were started only there, and on another site its levels may differ.", "VASP then ran DD-RSH-CAM on five of the defect's structures and on the perfect cell, with the atoms held. Those are the states that were stable in r²SCAN or might become so, and the hybrid hasn't tested any other charge. The valence-band top is the perfect cell's highest level, moved by r²SCAN's step from its k-point to the true top, and the gap of 7.9 eV is DD-RSH-CAM's by our DFT code. These values leave out spin–orbit coupling, which narrows the ground state's gap by 0.02 eV. DD-RSH-CAM's share of exact exchange falls from 100% at short range to 28% at long range, which is the inverse of the crystal's electronic permittivity, and is half way between at 0.3 Å. Where a band edge is made of d levels whose shell isn't full, DD-RSH-CAM's gap can be far too wide: by 1 to 3 eV in the monoxides from MnO to NiO (Liu et al., 2020, J. Phys.: Condens. Matter 32, 015502). In our tests it is 0.7 eV too wide in TiO₂, whose shell is empty, and in LiCoO₂, whose cobalt has no moment, it is 6.5 eV where HSE06 gives 4.2.", "As the Fermi level rises through the gap, the defect's charge goes from +2 to +1, then 0, then −1, then −2. (+2/+1) lies 5.51 eV above the valence-band top and 2.41 eV below the conduction-band bottom. (+1/0) lies 5.62 eV above the valence-band top and 2.30 eV below the conduction-band bottom. (0/−1) lies 5.94 eV above the valence-band top and 1.97 eV below the conduction-band bottom. (−1/−2) lies 7.24 eV above the valence-band top and 0.68 eV below the conduction-band bottom.", "At a charge of +2, one F atom nearby moves 2.7 Å, into the empty site, and then has 1 Ta at 1.94 Å and 1 Zn at 2.00 Å. At a charge of +1, with one unpaired electron and 87% of the atoms' spin on one Ta, one F atom nearby moves 2.7 Å, into the empty site, and then has 1 Zn at 1.94 Å and 1 Ta at 2.01 Å. At a charge of 0, one Zn atom nearby moves 1.1 Å towards the site, and then has 1 O at 2.06 Å and 1 F at 2.14 Å. At a charge of −1, with one unpaired electron and 85% of the atoms' spin on one Ta, one Zn atom nearby moves 1.1 Å towards the site, and then has 1 O at 2.10 Å and 1 F at 2.21 Å. At a charge of −2, with two unpaired electrons and 73% of the atoms' spin on one Ta, one Zn atom nearby moves 1.1 Å towards the site, and then has 1 O at 2.14 Å, 1 F at 2.33 Å and 1 Ta at 2.59 Å.", "Where a closed shell's last filled and first empty orbitals lay close in energy and were at least partly localised, our DFT code relaxed it in r²SCAN both without spin and as a triplet. For the charge of −2, where they lay 0.30 eV apart, the triplet was then relaxed in VASP too, and there it lies 0.20 eV lower than the closed shell, and so takes its place. Our DFT code then ran DD-RSH-CAM on both spins, each held at its own structure in r²SCAN. The higher spin's energy is VASP's for the closed shell plus our DFT code's difference, and its atoms' spins are our DFT code's, by Hirshfeld's partition. In DD-RSH-CAM the triplet at −2 is 0.49 eV lower than the closed shell, and takes its place. No state with opposed spins and no net moment was sought.", "At a charge of −1, DD-RSH-CAM leaves a force of 1.4 eV/Å, net of any in the perfect cell, on an atom, so that state might gain up to some tenths of an eV by relaxing.", "Each charge's spin was chosen at a k-point that splits degenerate levels, and in PBEsol unless another came close there or a triplet was run as above, so a higher one may be the true one. Only the nearest neighbours are listed, so longer bonds may be left out.", "The study in r²SCAN has these doubts, which the hybrid hasn't tested. With the Fermi level at the conduction-band bottom, F on O's site and a distant vacancy of F together may cost less, so there this vacancy may turn into such a pair.", "The charge +1 is stable by only 0.06 eV, which is within this method's error, so it may not be stable at all. In the study in r²SCAN, the last electron at a charge of −2 is bound hardly more deeply, if at all, than one that traps itself in the perfect crystal, which gains 0.56 eV with its self-interaction avoided. So it may belong or pass to the host, and that charge may not be stable."]}, "run_times": {"this_property": ["Our DFT code, r²SCAN DFPT permittivity and Born charges with their ground state (12 atoms, 54 k-points, further k-points of its own for the field's response): 11 s on 16 vCPUs (AMD EPYC).", "Our DFT code, RPA@r²SCAN dielectric matrix at one q-point with its ground state (12 atoms, 4 k-points, 638 empty bands, 150 eV screening cutoff): 11 s on 16 vCPUs (AMD EPYC).", "Our DFT code, DD-RSH-CAM single point (12 atoms, 45 k-points): 43 s on 16 vCPUs (AMD EPYC).", "Our DFT code, DD-RSH-CAM's screened stand-in single point with band energies (12 atoms, 45 k-points, bands at 8 k-points): 1.7 min on 16 vCPUs (AMD EPYC).", "Our DFT code, r²SCAN single point (12 atoms, 54 k-points): 10 s on 4 vCPUs (AMD EPYC).", "Our DFT code, HSE06 single point with band energies (12 atoms, 45 k-points, bands at 8 k-points): 94 s on 16 vCPUs (AMD EPYC).", "Our DFT code, r²SCAN single point with band energies (12 atoms, 128 k-points, bands at 4 k-points): 14 s on 4 vCPUs (AMD EPYC).", "Our DFT code, r²SCAN DFPT Γ-point phonons, permittivity and Born charges with their ground state (12 atoms, 54 k-points, further k-points of its own for the field's response): 24 s on 16 vCPUs (AMD EPYC).", "pydefect, finite-size charge corrections, 23 runs: 2 to 4 s each on 4 vCPUs, summing to 55 s.", "Our DFT code, r²SCAN relaxation of a supercell's atoms, to compare its spins, 2 runs (71 atoms, 1 k-point): 2.1 min (3 steps) and 8.4 min (spin-polarised, 6 steps) on 4 vCPUs (Intel Xeon).", "Our DFT code, DD-RSH-CAM single point of a supercell, to compare its spins, 2 runs (71 atoms, 1 k-point): 8.4 min and 18 min (spin-polarised) on 4 vCPUs (Intel Xeon).", "Its runs, timed or not, include those on the perfect crystal, and the semilocal search for the defect's structures."]}}